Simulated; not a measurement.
{"formula": "Cs3Fe2Cl9", "space_group": "P-3m1", "property": "relaxed structure and formation energy", "method": {"name": "r²SCAN+U+rVV10 (U = 2.5 eV on Fe)", "program": "dft", "known_error": "On oxides and halides with a U in our tests, it missed measured formation enthalpies by 0.03 eV per atom and volumes by 2% on average. Its competing phases and elements may have used any of our builds. Put on one zero, their energies agreed within 0.13 meV per atom in nine of ten, but about one magnetic run in fifty ended in another state."}, "notes": ["The hull is built from a list of measured and predicted phases of these elements, in the same method. Most of those were relaxed by a learned potential and then loosely by DFT, which in a few left the potential's cell as it was.", "The energies of the metals with a U, and of O₂, F₂ and Cl₂, each have a shift that is fitted to measured formation enthalpies.", "A label such as Cs1 counts that element's sites, in the structure's order.", "The formation energy is relative to bcc Cs, Fe's fitted energy and Cl₂'s fitted energy.", "A real form can lie above another if it is made at high pressure or temperature. DFT can also misrank two forms, as r²SCAN puts rutile above anatase, and hcp Co above bcc.", "In our tests on five chlorides and bromides, the gap in r²SCAN with a U was up to 1.5 eV too narrow.", "r²SCAN+U+rVV10 can choose the wrong magnetic order, or give one to a crystal that really has none."], "caution": "Some of these results are doubtful; see the notes after them.", "structure": {"cell": {"a": 7.1, "c": 8.819}, "sites": [["Cs", "1a", 0, 0, 0], ["Cs", "2d", "1/3", "2/3", 0.3394], ["Fe", "2d", "1/3", "2/3", 0.8194], ["Cl", "3e", 0.5, 0, 0], ["Cl", "6i", 0.1747, 0.8253, 0.684]], "relaxed_in": "r²SCAN+U+rVV10 (U = 2.5 eV on Fe)", "before_relaxation": {"source": "a calculated one from the Materials Project", "space_group": "P-3m1", "cell": {"a": 7.362, "c": 8.964}, "sites": [["Cs", "1a", 0, 0, 0], ["Cs", "2d", "1/3", "2/3", 0.3306], ["Fe", "2d", "1/3", "2/3", 0.8143], ["Cl", "3e", 0.5, 0, 0], ["Cl", "6i", 0.1788, 0.8212, 0.6847]]}}, "values": {"formation_energy_eV_per_atom": -1.667, "energy_above_hull_meV_per_atom": 29, "band_gap_eV": 2.24, "gap_is_direct": false, "least_direct_gap_eV": 2.31, "density_g_per_cm3": 3.58, "volume_Å3_per_atom": 27.5, "magnetic_order": "antiferromagnetic", "kind_of_order_is_decided_in_this_method": true, "net_moment_μB_per_formula_unit": 0.0, "dimensions_of_bonding": 3, "is_polar": false, "nearest_neighbours_Å": {"Fe–Cl": 2.29, "Cs–Cl": 3.52}, "neighbours": {"Cs1": "12 Cl (6 at 3.52 and 6 at 3.55 Å) [CsCl₁₂ cuboctahedron]", "Cs2": "12 Cl (6 at 3.56, 3 at 3.61 and 3 at 3.63 Å) [CsCl₁₂ cuboctahedron]", "Fe": "6 Cl (3 at 2.29 and 3 at 2.60 Å) [FeCl₆ octahedron, uneven bonds, angles 86 to 95°]", "Cl1": "2 Fe at 2.60 Å (180° apart) and 4 Cs (2 at 3.55 and 2 at 3.63 Å)", "Cl2": "1 Fe at 2.29 Å and 4 Cs (1 at 3.52, 2 at 3.56 and 1 at 3.61 Å)"}, "lowest_mixture_of_other_formulas": [{"formula": "CsFeCl4", "space_group": "Pnma", "share_of_atoms": 0.857, "formation_energy_eV_per_atom": -1.543, "structure_is_from": "the Materials Project"}, {"formula": "CsCl", "space_group": "Pm-3m", "share_of_atoms": 0.143, "formation_energy_eV_per_atom": -2.285, "structure_is_from": "the Materials Project"}], "energy_above_that_mixture_meV_per_atom": -18}, "measured": ["Measured on Cs3Fe2Cl9 (P63/mmc): volume 28.79 Å³/atom (diffraction)."], "notes_on_the_results": {"notes": ["A learned potential took the relaxation's first steps, and DFT finished it. Its relaxation looked for no distortion of lower symmetry, except any that an order of spins or orbitals brings. A separate calculation of its harmonic phonons, in the same method, gave an imaginary mode. That may mean that the crystal would distort at 0 K, but in a metal or a magnet it can also be only an error of that calculation. These values are for the structure as given.", "Through its 6 Cl, Fe shares corners with 3 Fe (Fe–Cl–Fe 180°). That count leaves out Cs.", "The crystal lies 29 meV per atom above another structure of this formula, a measured one (COD 4031468) in space group P6_3/mmc. That structure has a formation energy of −1.696 eV per atom and 28.3 Å³ per atom, and is listed with 28 atoms in its primitive cell. On its own mesh of k-points, that structure's gap is 2.3 eV in r²SCAN+U+rVV10 (a full calculation may find another magnetic order, and a gap that differs by about 1 eV).", "The relaxed crystal is itself among the listed phases, one from the Materials Project, and the Materials Project or the COD lists a sample in its space group.", "Occupations of the d shells' natural orbitals, out of 1 for each spin, with U = 2.5 eV on Fe: Fe, majority 1.00 × 3, 0.99 × 2 and minority 0.33 × 2, 0.10, 0.09 × 2.", "The band gap is indirect, from A to L. The least direct gap lies at A."]}, "run_times": {"relaxation_and_ground_state": ["r²SCAN+U+rVV10 single point, 6 runs (14 atoms): from 6 s (36 k-points, light settings) to 15 s (48 k-points, spin-polarised, light settings) on 4 vCPUs (AMD EPYC), summing to 67 s.", "r²SCAN+U+rVV10 single point, 8 runs (spin-polarised): from 9 s (28 atoms, 18 k-points, light settings) to 16 s (14 atoms, 135 k-points) on 16 vCPUs (AMD EPYC), summing to 95 s.", "r²SCAN+U+rVV10 relaxation (14 atoms, 36 k-points, spin-polarised, 6 steps): 11 s on 16 vCPUs (AMD EPYC).", "r²SCAN+U+rVV10 single point with band energies, 2 runs (14 atoms, 135 k-points, spin-polarised): 16 s (bands at 15 k-points) and 18 s (bands at 26 k-points) on 16 vCPUs (AMD EPYC).", "Together these used 42 vCPU-minutes."]}}